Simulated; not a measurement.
{"formula": "Y2Au3Al", "space_group": "Fmmm", "property": "Mössbauer parameters", "of": {"nucleus": "197Au"}, "method": {"name": "r²SCAN", "program": "dft", "known_error": "Those of linear gold(I) were 11 to 38% too small, and those of square-planar gold(III) up to 1.9 mm/s off, most of all where the measured one is near zero."}, "notes": ["Spin–orbit coupling is left out, which can move the gradients at and beside Au. In our tests it moved some heavy elements' by next to nothing, and Bi's in Bi₂Se₃ by over half.", "The line was fitted to shifts from −1.47 to +2.45 mm/s, so one outside that range may be further off."], "values": {"sites": {"Au1": {"isomer_shift_mm_per_s": null, "quadrupole_splitting_mm_per_s": 3.68, "Vzz_1e21_V_per_m2": 34.7, "asymmetry": 0.03, "Vzz_axis": "along a"}, "Au2": {"isomer_shift_mm_per_s": null, "quadrupole_splitting_mm_per_s": 4.72, "Vzz_1e21_V_per_m2": 44.5, "asymmetry": 0.06, "Vzz_axis": "along a"}}}, "structure": {"cell": {"a": 6.947, "b": 9.212, "c": 15.919}, "sites": [["Y", "8f", 0.25, 0.25, 0.25], ["Y", "8g", 0.2431, 0, 0], ["Au", "8i", 0, 0, 0.1732], ["Au", "16m", 0, 0.2365, 0.413], ["Al", "8i", 0, 0, 0.333]], "relaxed_in": "r²SCAN", "starting_structure": "a calculated one from the Alexandria database"}, "ground_state": {"method": "r²SCAN", "program": "dft", "energy_above_hull_meV_per_atom": 56, "magnetic_order": "none"}, "notes_on_the_results": {"notes": ["The parameters are for atoms at rest. Velocities are for the γ ray of 77.3 keV. The splitting has the sign of eQVzz, for the ground level's tabulated quadrupole moment Q of +547 mb (Stone, IAEA, INDC(NDS)-0833, 2021). A site's number counts its element's sites in the structure's order.", "At Au1 the isomer shift comes out as +4.66 mm/s.", "At Au2 the isomer shift comes out as +4.83 mm/s.", "By Löwdin's projections in the DFT code, Au1's d orbitals hold 9.59 electrons, and dxy + dx²−y² − (dxz + dyz)/2 − dz² is −0.03, with z along the axis of Vzz; Au2's d orbitals hold 9.61 electrons, and dxy + dx²−y² − (dxz + dyz)/2 − dz² is −0.05, with z along the axis of Vzz. These counts move charge from anions to cations, so they compare only between sites with like neighbours, and to about 0.03 electron. A positive imbalance makes Vzz more positive, but uneven p orbitals, which aren't counted, often outweigh it.", "The isomer shift is against a source in Pt, from the density at the nucleus by a straight line that is fitted to the measured shifts of 12 sites. It misses those by nearly a fifth of their range, so the shift isn't given as a value."]}, "run_times": {"this_property": ["r²SCAN single point with electric field gradients (12 atoms, 720 k-points): 2.7 min on 4 vCPUs (Intel Xeon).", "r²SCAN single point with electric field gradients on a coarser k-mesh as a check (12 atoms, 384 k-points): 69 s on 4 vCPUs (Intel Xeon).", "r²SCAN single point (12 atoms, 384 k-points): 18 s on 16 vCPUs (Intel Xeon).", "Together these used 20 vCPU-minutes."]}}